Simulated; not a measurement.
{"series": "Permittivity and gap: perovskite BaZrO₃ with 1 M for Zr and 1 Ta for Zr in 8 formula units, in the lowest arrangement found, stress-free", "what_changes": "M", "about": "These values are gathered from the members' own records, and the series may have further members that aren't given here. A pair of members is compared in the methods that have both. The methods disagree on it if two put it in opposite orders, each by more than any stated margin, and it's otherwise too close to tell if one is within that margin. Signs are counted likewise. A percentage is null where the mean size is within the margin. Agreement between methods doesn't show that they're right.", "quantities": [{"quantity": "1000 over the mean static permittivity", "methods_and_checks": ["DFT in VASP at 0 K, in small ordered cells, from structures that the learned potential PET-MAD proposed. Each functional has its own relaxations. A ferroelectric cell's permittivity is that of one frozen domain. So a dopant or strain that makes it more polar can lower it here, and yet raise it at room temperature, by bringing the Curie point nearer. No such permittivity has a check against measurements. Of the checks against measurements that bear on such cells, r²SCAN+rVV10 passed 2 and missed 1, as the members' records say. It missed the check of changes with doping and alloying. A doped cell is one arrangement in one shape of cell, either of which can decide the sign of a change."], "members": [{"member": "Al", "note": "Its own record lists a doubt.", "r²SCAN+rVV10": 20.3, "PBEsol": 15.6, "LDA": 17.4}, {"member": "Ga", "note": "Its own record lists a doubt.", "r²SCAN+rVV10": 21.6, "PBEsol": 19.1, "LDA": 21.7}, {"member": "In", "note": "As the cell repeats, its added Ta and In atoms form endless rows of sites under 4 Å apart. Its own record lists a doubt.", "r²SCAN+rVV10": 20.0, "PBEsol": 17.5, "LDA": 20.6}, {"member": "Sc", "note": "As the cell repeats, its added Ta and Sc atoms form endless rows of sites under 4 Å apart. Its own record lists a doubt.", "r²SCAN+rVV10": 19.4, "PBEsol": 16.6, "LDA": 19.2}, {"member": "Y", "note": "As the cell repeats, its added Ta and Y atoms form endless rows of sites under 4 Å apart.", "r²SCAN+rVV10": 17.5, "PBEsol": 14.7, "LDA": 17.9}], "agreement": {"margin": 0.4, "all methods": {"on_each_member's_sign": {"agree": 5, "disagree": 0}, "on_each_pair's_order": {"agree": 7, "disagree": 2, "too_close_to_tell": 1}}, "PBEsol against r²SCAN+rVV10": {"on_each_member's_sign": {"agree": 5, "disagree": 0}, "on_each_pair's_order": {"agree": 8, "disagree": 1, "too_close_to_tell": 1}, "mean_difference": -3.06, "mean_absolute_difference_as_percent_of_the_mean_size": 15.5, "mean_absolute_difference_in_changes_between_members_as_percent_of_their_mean_size": 51.6}, "LDA against r²SCAN+rVV10": {"on_each_member's_sign": {"agree": 5, "disagree": 0}, "on_each_pair's_order": {"agree": 7, "disagree": 2, "too_close_to_tell": 1}, "mean_difference": -0.4, "mean_absolute_difference_as_percent_of_the_mean_size": 4.3, "mean_absolute_difference_in_changes_between_members_as_percent_of_their_mean_size": 83.5}}}, {"quantity": "the permittivity between fields of ±1 MV/cm along the most polarisable axis", "methods_and_checks": ["DFT in VASP at 0 K, in small ordered cells, from structures that the learned potential PET-MAD proposed. Each functional has its own relaxations. For such cells it has no check against measurements. A doped cell is one arrangement in one shape of cell, either of which can decide the sign of a change."], "members": [{"member": "Al", "note": "Its own record lists a doubt.", "r²SCAN+rVV10": 48.3, "PBEsol": 61.7, "LDA": 56.3}, {"member": "Ga", "note": "Its own record lists a doubt.", "r²SCAN+rVV10": 48.7, "PBEsol": 53.9, "LDA": 46.1}, {"member": "In", "note": "As the cell repeats, its added Ta and In atoms form endless rows of sites under 4 Å apart. Its own record lists a doubt.", "r²SCAN+rVV10": 52.5, "PBEsol": 61.2, "LDA": 51.2}, {"member": "Sc", "note": "As the cell repeats, its added Ta and Sc atoms form endless rows of sites under 4 Å apart. Its own record lists a doubt.", "r²SCAN+rVV10": 53.0, "PBEsol": 62.3, "LDA": 54.5}, {"member": "Y", "note": "As the cell repeats, its added Ta and Y atoms form endless rows of sites under 4 Å apart.", "r²SCAN+rVV10": 60.9, "PBEsol": 71.5, "LDA": 60.1}], "agreement": {"margin": 1.8, "all methods": {"on_each_member's_sign": {"agree": 5, "disagree": 0}, "on_each_pair's_order": {"agree": 6, "disagree": 1, "too_close_to_tell": 3}}, "PBEsol against r²SCAN+rVV10": {"on_each_member's_sign": {"agree": 5, "disagree": 0}, "on_each_pair's_order": {"agree": 6, "disagree": 0, "too_close_to_tell": 4}, "mean_difference": 9.44, "mean_absolute_difference_as_percent_of_the_mean_size": 17.9, "mean_absolute_difference_in_changes_between_members_as_percent_of_their_mean_size": 62.0}, "LDA against r²SCAN+rVV10": {"on_each_member's_sign": {"agree": 5, "disagree": 0}, "on_each_pair's_order": {"agree": 6, "disagree": 1, "too_close_to_tell": 3}, "mean_difference": 0.96, "mean_absolute_difference_as_percent_of_the_mean_size": 5.4, "mean_absolute_difference_in_changes_between_members_as_percent_of_their_mean_size": 81.4}}}, {"quantity": "the gap, in eV", "methods_and_checks": ["DFT in VASP at 0 K, in small ordered cells, from structures that the learned potential PET-MAD proposed. Each functional has its own relaxations, but for the hybrids and any G₀W₀, which are on the r²SCAN+rVV10 structures. Of the checks against measurements that bear on such cells, HSE06 passed 1 and missed none, as the members' records say. A doped cell is one arrangement in one shape of cell, either of which can decide the sign of a change."], "members": [{"member": "Al", "note": "Its own record lists a doubt.", "r²SCAN+rVV10": 3.28, "PBEsol": 2.81, "LDA": 2.81, "HSE06": 4.28, "dielectric-dependent hybrid": 4.62}, {"member": "Ga", "note": "Its own record lists a doubt.", "r²SCAN+rVV10": 3.37, "PBEsol": 2.9, "LDA": 2.9, "HSE06": 4.38, "dielectric-dependent hybrid": 4.69}, {"member": "In", "note": "As the cell repeats, its added Ta and In atoms form endless rows of sites under 4 Å apart. Its own record lists a doubt.", "r²SCAN+rVV10": 3.27, "PBEsol": 2.78, "LDA": 2.71, "HSE06": 4.28, "dielectric-dependent hybrid": 4.62}, {"member": "Sc", "note": "As the cell repeats, its added Ta and Sc atoms form endless rows of sites under 4 Å apart. Its own record lists a doubt.", "r²SCAN+rVV10": 3.31, "PBEsol": 2.84, "LDA": 2.85, "HSE06": 4.31, "dielectric-dependent hybrid": 4.63}, {"member": "Y", "note": "As the cell repeats, its added Ta and Y atoms form endless rows of sites under 4 Å apart.", "r²SCAN+rVV10": 3.37, "PBEsol": 2.85, "LDA": 2.81, "HSE06": 4.41, "dielectric-dependent hybrid": 4.75}], "agreement": {"margin": 0.02, "all methods": {"on_each_member's_sign": {"agree": 5, "disagree": 0}, "on_each_pair's_order": {"agree": 4, "disagree": 2, "too_close_to_tell": 4}}, "PBEsol against r²SCAN+rVV10": {"on_each_member's_sign": {"agree": 5, "disagree": 0}, "on_each_pair's_order": {"agree": 7, "disagree": 0, "too_close_to_tell": 3}, "mean_difference": -0.484, "mean_absolute_difference_as_percent_of_the_mean_size": 14.6, "mean_absolute_difference_in_changes_between_members_as_percent_of_their_mean_size": 41.4}, "LDA against r²SCAN+rVV10": {"on_each_member's_sign": {"agree": 5, "disagree": 0}, "on_each_pair's_order": {"agree": 6, "disagree": 1, "too_close_to_tell": 3}, "mean_difference": -0.504, "mean_absolute_difference_as_percent_of_the_mean_size": 15.2, "mean_absolute_difference_in_changes_between_members_as_percent_of_their_mean_size": 100.0}, "HSE06 against r²SCAN+rVV10": {"on_each_member's_sign": {"agree": 5, "disagree": 0}, "on_each_pair's_order": {"agree": 8, "disagree": 0, "too_close_to_tell": 2}, "mean_difference": 1.01, "mean_absolute_difference_as_percent_of_the_mean_size": 30.5, "mean_absolute_difference_in_changes_between_members_as_percent_of_their_mean_size": 31.0}, "dielectric-dependent hybrid against r²SCAN+rVV10": {"on_each_member's_sign": {"agree": 5, "disagree": 0}, "on_each_pair's_order": {"agree": 6, "disagree": 0, "too_close_to_tell": 4}, "mean_difference": 1.34, "mean_absolute_difference_as_percent_of_the_mean_size": 40.4, "mean_absolute_difference_in_changes_between_members_as_percent_of_their_mean_size": 51.7}}}]}